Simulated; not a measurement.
{"formula": "Ba2LaTaO6", "space_group": "P2_1/c", "property": "point defect", "of": {"defect": "Zr on La's site"}, "method": {"name": "DD-RSH-CAM supercell at one k-point, with the atoms held where r²SCAN left them after a search in PBEsol, and corrected for its size", "program": "VASP 6.6.1, with our DFT code for the band gap and the permittivities, and pydefect 0.10.1 for the correction", "known_error": "Seventeen donors' levels were 0.19 eV from measured ones on average, but the six deeper than 0.1 eV were 0.4 off and the worst 1.7."}, "notes": ["Charges from +1 to −3 were calculated, in a supercell of 80 atoms whose images lie 12.2 Å apart. There, at one mean-value k-point, away from Γ, VASP relaxed 19 defect structures with PBEsol, and then, with r²SCAN, the best at each charge that the defect held. A relaxation stops, often at its first step in the second functional, once it is predicted to gain under 4 meV more in the first or 8 meV in the second, and that gain is counted. One that runs out of steps may have up to 50 meV left. The size correction (after Kumagai and Oba) uses a static permittivity of 31 to 47 by axis.", "Each charge's spin was chosen at a k-point that splits degenerate levels, and in PBEsol unless another came close there, so a higher one may be the true one. Only the nearest neighbours are listed, so longer bonds may be left out.", "The remaining notes are on the crystal's structure and ground state.", "In a wide-gap oxide of Ti, V, Nb, Ta, Mo or W, the gap in r²SCAN is typically 0 to 15% below the measured edge of absorption, by our tests."], "caution": "Some of these results are doubtful; see the notes after them.", "values": {"host_band_gap_eV": 6.32, "stable_charges": null, "transition_levels": [{"charges": "+1/0", "above_valence_band_eV": 5.9, "below_conduction_band_eV": 0.41}, {"charges": "0/-2", "above_valence_band_eV": null, "below_conduction_band_eV": null}]}, "structure": {"cell": {"a": 6.165, "b": 6.097, "c": 10.537, "beta": 125.15}, "sites": [["Ba", "4e", 0.2585, 0.0067, 0.752], ["La", "2a", 0, 0, 0], ["Ta", "2d", 0.5, 0, 0.5], ["O", "4e", 0.2029, 0.0045, 0.2737], ["O", "4e", 0.3053, 0.7222, 0.0387], ["O", "4e", 0.3227, 0.2395, 0.5391]], "relaxed_in": "r²SCAN", "starting_structure": "a calculated one from the Materials Project"}, "ground_state": {"method": "r²SCAN", "program": "our DFT code", "energy_above_hull_meV_per_atom": 0, "magnetic_order": "none"}, "notes_on_the_results": {"notes": ["VASP then ran DD-RSH-CAM on four of the defect's structures and on the perfect cell, with the atoms held. Those are the states that were stable in r²SCAN or might become so, with any other spin that lay lowest in PBEsol but that neither of the two could hold, and the hybrid hasn't tested any other charge. The valence-band top is the perfect cell's highest level, moved by r²SCAN's step from its k-point to the true top, and the gap of 6.3 eV is DD-RSH-CAM's by our DFT code. These values leave out spin–orbit coupling, which narrows the ground state's gap by 0.02 eV. DD-RSH-CAM's share of exact exchange falls from 100% at short range to 23% at long range, which is the inverse of the crystal's electronic permittivity, and is half way between at 0.3 Å. Where a band edge is made of d levels whose shell isn't full, DD-RSH-CAM's gap can be far too wide: by 1 to 3 eV in the monoxides from MnO to NiO (Liu et al., 2020, J. Phys.: Condens. Matter 32, 015502). In our tests it is 0.7 eV too wide in TiO₂, whose shell is empty, and in LiCoO₂, whose cobalt has no moment, it is 6.5 eV where HSE06 gives 4.2.", "As the Fermi level rises through the gap, the defect's charge seems to go from +1 to 0, then −2. (+1/0) lies 5.90 eV above the valence-band top and 0.41 eV below the conduction-band bottom. (0/−2) isn't settled: at a charge of −1, a further hole may well be held like the one before it, but this method can't show by how much. Whatever that state's energy, the charges 0 and −2 cross 6.00 eV above the valence-band top and 0.31 eV below the conduction-band bottom. The charge of 0 may not be stable at all, since the state at a charge of −1 may lie lower.", "Counting from the valence-band top, the study from r²SCAN's energies, in HSE06's gap of 5.1 eV, has (+1/0) at 4.66 eV; (0/−2) unsettled at 5.02 eV. That puts (+1/0) 0.44 eV below HSE06's conduction-band bottom. That study's energy at a charge of 0 isn't plain r²SCAN's, whose self-interaction tends to spread a carrier. The trapped electron's energy is taken from its orbital, as calculated in the same structure without that carrier. Not all of that study's levels are settled.", "At a charge of +1, it has 6 O at 2.14 to 2.18 Å, where La had 6 O at 2.39 Å. At a charge of 0, with one unpaired electron and 33% of the atoms' spin on one Zr, it has 6 O at 2.15 to 2.21 Å, where La had 6 O at 2.39 Å. At a charge of −2, with three unpaired electrons and 38% of the atoms' spin on one Zr and two Ta, it has 6 O at 2.18 to 2.21 Å, where La had 6 O at 2.39 Å.", "With self-interaction taken out, the study in r²SCAN traps an electron 0.44 eV from the conduction-band bottom, at a charge of 0. Methods can differ by half an eV or more on such a carrier, even on one structure.", "Where Zr has a partly filled d or f shell, its levels are less sure, since its structures and spins come from semilocal functionals, and a hybrid too can misplace such a shell. Not every starting structure settled in the search for a distortion that traps an electron at a charge of +1, so a lower state at a charge of 0 may have been missed."]}, "run_times": {"this_property": ["Our DFT code, r²SCAN DFPT permittivity and Born charges with their ground state (20 atoms, 36 k-points, further k-points of its own for the field's response): 27 s on 16 vCPUs (AMD EPYC).", "Our DFT code, RPA@r²SCAN dielectric matrix at one q-point with its ground state (20 atoms, 2 k-points, 1,351 empty bands, 150 eV screening cutoff): 23 s on 16 vCPUs (AMD EPYC).", "Our DFT code, DD-RSH-CAM single point (20 atoms, 18 k-points): 37 s on 16 vCPUs (AMD EPYC).", "Our DFT code, DD-RSH-CAM's screened stand-in single point with band energies (20 atoms, 18 k-points, bands at 4 k-points): 85 s on 16 vCPUs (AMD EPYC).", "Our DFT code, r²SCAN single point (20 atoms, 36 k-points): 9 s on 4 vCPUs (AMD EPYC).", "Our DFT code, r²SCAN single point (20 atoms, 108 k-points): 12 s on 16 vCPUs (AMD EPYC).", "Our DFT code, HSE06 single point with band energies (20 atoms, 18 k-points, bands at 4 k-points): 1.7 min on 16 vCPUs (AMD EPYC).", "Our DFT code, r²SCAN single point with band energies (20 atoms, 75 k-points, bands at 4 k-points): 13 s on 4 vCPUs (AMD EPYC).", "Our DFT code, r²SCAN DFPT Γ-point phonons, permittivity and Born charges with their ground state (20 atoms, 36 k-points, further k-points of its own for the field's response): 80 s on 16 vCPUs (AMD EPYC).", "pydefect, finite-size charge corrections, 32 runs: 2 to 3 s each on 4 vCPUs, summing to 71 s.", "Its runs, timed or not, include those on the perfect crystal, and the semilocal search for the defect's structures."]}}